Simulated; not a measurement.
{"formula": "CaBiF5", "space_group": "P2_1/c", "property": "refractive index and optical absorption", "method": {"name": "r²SCAN by independent particles, moved to HSE06's gap, without excitons, local fields, phonons or spin–orbit coupling", "program": "dft", "known_error": "In our tests on 54 crystals with direct gaps over 1.2 eV, it missed the refractive index measured below the gap by 3% on average, while Abbe numbers were about a quarter too high, and absorption near the edge was often only half the measured."}, "notes": ["If p, d or f levels of Bi form a band edge, spin–orbit coupling mixes them, which can brighten a weak or forbidden transition, though not one that parity forbids, and can shrink the spread between polarisations.", "The onsets share the error of HSE06's gap. In our tests on 56 compounds of Tl, Pb or Bi, HSE06 without spin–orbit coupling missed the measured gap by 0.5 eV on average, and was usually too wide.", "Coordinates of k are in the reciprocal axes of the conventional cell.", "The remaining notes are on the crystal's structure and ground state.", "Without spin–orbit coupling, the gap in r²SCAN of a compound of Pb, Bi or Po can be far wider than the real one, as it is in PbTe and Bi₂Te₃.", "With spin–orbit coupling a gap in r²SCAN is usually too narrow, so it needn't be nearer the real one than the gap without."], "caution": "Some of these results are doubtful; see the notes after them.", "structure": {"cell": {"a": 4.615, "b": 11.413, "c": 7.622, "beta": 91.79}, "sites": [["Ca", "4e", 0.0492, 0.0154, 0.2505], ["Bi", "4e", 0.4474, 0.2459, 0.0343], ["F", "4e", 0.1479, 0.2273, 0.2451], ["F", "4e", 0.1613, 0.0929, 0.525], ["F", "4e", 0.155, 0.094, 0.9789], ["F", "4e", 0.3659, 0.6367, 0.7469], ["F", "4e", 0.3931, 0.6061, 0.2711]], "relaxed_in": "r²SCAN", "starting_structure": "a calculated one from the Alexandria database"}, "values": {"refractive_index_at_long_wavelengths": 1.65, "electronic_permittivity": 2.71, "refractive_index_at_589_nm": 1.67, "refractive_index_at_589_nm_by_polarisation": {"at 11° from a": 1.64, "along b": 1.68, "at 13° from c": 1.68}, "birefringence_at_long_wavelengths": 0.046, "birefringence_at_589_nm": 0.048, "abbe_number": 50, "onset_of_direct_absorption_at_1_per_μm_eV": 6.56, "onset_above_band_gap_eV": 0.53, "onset_of_direct_absorption_at_10_per_μm_eV": 6.99, "direct_absorption_at_589_nm_per_μm": 0, "efficiency_of_an_ideal_solar_cell_0.5_μm_thick_by_direct_absorption_percent": 0.0}, "ground_state": {"method": "r²SCAN", "program": "dft", "energy_above_hull_meV_per_atom": 39, "magnetic_order": "none"}, "notes_on_the_results": {"notes": ["Every transition is moved up by 0.95 eV, which makes the least direct gap 6.17 eV, as in HSE06. The band gap in HSE06 is 6.03 eV, and without phonons nothing is absorbed between the two.", "The transition across r²SCAN's least direct gap, at the zone-boundary point k = (0.5, 0, 0), is forbidden or nearly so: its Kane energy 2|p|²/m is under 0.01 eV. The first transition at that point whose mean Kane energy is 1 eV or more lies 0.39 eV higher.", "Direct absorption that is under 1 per μm, but can still matter in a thick piece, begins at the least direct gap of 6.17 eV.", "Some polarisation reaches 1 per μm at 6.54 eV, and at 7.16 eV all of them do, a spread of 0.62 eV. The first polarisation lies nearly perpendicular to the bc plane and the last at 6° from c, 90° apart.", "Up to 13 eV, the mean ε₂, smoothed by 0.1 eV, has peaks of 4.3 at 8.5 eV and 2.0 at 11.9 eV.", "Spin–orbit coupling, which is left out, narrows the least direct gap by 0.58 eV, and may move the onsets by as much."]}, "run_times": {"this_property": ["HSE06 single point with band energies (28 atoms, 20 k-points, bands at 6 k-points): 30 s on 16 vCPUs (AMD EPYC).", "r²SCAN single point with independent-particle optics (28 atoms, 40 k-points, 20-point k-mesh for the optics, 226 bands, k·p interpolation between the k-points): 2.6 min on 4 vCPUs (AMD EPYC).", "r²SCAN single point with independent-particle optics (28 atoms, 40 k-points, 1 k-point for the optics, 74 empty bands): 45 s on 4 vCPUs (AMD EPYC).", "Together these used 22 vCPU-minutes."]}}